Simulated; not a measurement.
{"formula": "InOsO4", "space_group": "P2_1/c", "property": "refractive index and optical absorption", "method": {"name": "r²SCAN by independent particles, moved to HSE06's gap, without excitons, local fields, phonons or spin–orbit coupling", "program": "dft", "known_error": "We have no test on magnets, and in our tests on 54 other crystals with direct gaps over 1.2 eV, it missed the refractive index measured below the gap by 3% on average."}, "notes": ["Spin–orbit coupling, which is left out, may change the gap and this spectrum.", "The onsets share the error of HSE06's gap. In our one test on a magnet of a 4d or 5d metal HSE06's gap was about 2 eV wider than the measured one, and in 44 magnetic insulators of 3d metals it missed by 0.7 eV on average.", "Coordinates of k are in the reciprocal axes of the conventional cell.", "The remaining notes are on the crystal's structure and ground state.", "The magnetic orders were compared without spin–orbit coupling, which is strong on Os, and can change which is lowest.", "r²SCAN can choose the wrong magnetic order, or give one to a crystal that really has none."], "caution": "Some of these results are doubtful; see the notes after them.", "structure": {"cell": {"a": 5.715, "b": 4.723, "c": 5.605, "beta": 110.29}, "sites": [["In", "2a", 0, 0, 0], ["Os", "2d", 0.5, 0, 0.5], ["O", "4e", 0.1708, 0.1657, 0.3744], ["O", "4e", 0.372, 0.7112, 0.6782]], "relaxed_in": "r²SCAN", "starting_structure": "a calculated one from the Alexandria database"}, "values": {"refractive_index_at_long_wavelengths": 2.71, "electronic_permittivity": 7.34, "refractive_index_at_589_nm": 3.31, "refractive_index_at_589_nm_by_polarisation": {"nearly perpendicular to the bc plane": 2.89, "along b": 3.34, "at 6° from c": 3.66}, "birefringence_at_long_wavelengths": 0.348, "birefringence_at_589_nm": 0.773, "abbe_number": null, "onset_of_direct_absorption_at_1_per_μm_eV": 1.8, "onset_above_band_gap_eV": 0.09, "onset_of_direct_absorption_at_10_per_μm_eV": 2.05, "direct_absorption_at_589_nm_per_μm": 10, "efficiency_of_an_ideal_solar_cell_0.5_μm_thick_by_direct_absorption_percent": 25.8}, "ground_state": {"method": "r²SCAN", "program": "dft", "energy_above_hull_meV_per_atom": 1, "magnetic_order": "antiferromagnetic"}, "notes_on_the_results": {"notes": ["Every transition is moved up by 1.16 eV, which makes the least direct gap 1.73 eV, as in HSE06. That is also its band gap, to within 0.02 eV.", "The transition across r²SCAN's least direct gap, at the zone-boundary point k = (0.5, 0.5, −0.5), is forbidden or nearly so: its Kane energy 2|p|²/m is under 0.01 eV. No transition at that point up to 3.0 eV higher has a mean Kane energy of 1 eV.", "Some polarisation reaches 1 per μm at 1.76 eV, and at 1.98 eV all of them do, a spread of 0.22 eV. The first polarisation lies along b and the last at 8° from a, 90° apart.", "Up to 9 eV, the mean ε₂, smoothed by 0.1 eV, has peaks of 10 at 2.9 eV, 7.2 at 4.7 eV and 5.2 at 7.3 eV.", "Light of 589 nm lies above the direct gap, so the index there is the real part of a complex one, which we haven't tested and which can change fast with the wavelength. The mean index doesn't rise from 656 nm to 486, where it is 3.32 and 3.03, so it has no Abbe number.", "Sunlight (AM1.5G) offers 22.3 mA/cm² above the band gap of 1.71 eV, of which a film 500 nm thick on a mirror, with no reflection at its front, absorbs 19.9. With only the radiative loss of a perfect absorber with that gap, a film's efficiency would be 25.8%. That is as uncertain as the absorption near the edge.", "The shift exceeds the gap that it corrects, so the strength of the absorption near the edge is uncertain. Where that absorption is strong, the index is uncertain too, even at long wavelengths. In a magnet one shift for all transitions is crude, and those within an ion's own shell, which colour many such crystals, are missing. If p, d or f levels of Os form a band edge, spin–orbit coupling mixes them, which can brighten a weak or forbidden transition, though not one that parity forbids, and can shrink the spread between polarisations.", "HSE06 can hold up moments and open a false gap in a compound of a 4d or 5d metal that is really a metal, as many ruthenates and molybdates are.", "The remaining notes are on the crystal's structure and ground state.", "Without a U, the gap in r²SCAN of a compound with moments on an open d shell can be several times too narrow."]}, "run_times": {"this_property": ["HSE06 single point with band energies (12 atoms, 75 k-points, bands at 8 k-points, spin-polarised): 59 s on 16 vCPUs (Intel Xeon).", "r²SCAN single point with independent-particle optics (12 atoms, 256 k-points, 64-point k-mesh for the optics, 96 bands, k·p interpolation between the k-points, spin-polarised): 48 s on 16 vCPUs (Intel Xeon).", "r²SCAN single point with independent-particle optics (12 atoms, 256 k-points, 1 k-point for the optics, 26 empty bands, spin-polarised): 54 s on 16 vCPUs (Intel Xeon).", "Together these used 43 vCPU-minutes."]}}